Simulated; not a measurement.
{"formula": "NaLiCa2F6", "space_group": "R3", "property": "effective masses", "method": {"name": "r²SCAN without spin–orbit coupling or phonons, as the bare bands' conductivity masses, averaged over each edge's carriers at 300 K", "program": "The DFT code and BoltzTraP2 26.3.1", "known_error": "We have no test on bands as narrow as its holes', whose masses depend strongly on the functional, and whose real carriers often hop as small polarons, while in our tests the electrons' masses of 12 semiconductors were 8% off HSE06's."}, "notes": ["A carrier's mass is the harmonic mean over directions.", "The distance to the next band is the least at one k-point, among the states within 0.1 eV of the edge.", "The remaining notes are on the crystal's structure and ground state.", "The gap of a halide in r²SCAN is typically 25 to 35% too narrow, by our tests."], "structure": {"cell": {"a": 5.587, "c": 14.753}, "sites": [["Na", "3a", 0, 0, 0], ["Li", "3a", 0, 0, 0.4963], ["Ca", "3a", 0, 0, 0.2862], ["Ca", "3a", 0, 0, 0.7891], ["F", "9b", -0.0069, 0.7107, 0.3962], ["F", "9b", 0.0403, 0.3428, 0.5581]], "relaxed_in": "r²SCAN", "starting_structure": "a calculated one from the Alexandria database"}, "values": {"electron_mass_mₑ": 0.63, "electron_masses_by_direction_mₑ": {"in the ab plane": 0.63, "along c": 0.61}, "electron_density_of_states_mass_mₑ": 0.62, "effective_density_of_conduction_states_at_300_K_per_cm3": 1.2e+19, "conduction_bottom_at": "Γ", "distance_to_the_next_conduction_band_eV": 2.0, "hole_mass_mₑ": 23, "hole_masses_by_direction_mₑ": {"in the ab plane": 36, "along c": 14}, "hole_density_of_states_mass_mₑ": 23, "effective_density_of_valence_states_at_300_K_per_cm3": 2.8e+21, "valence_top_at": "Γ", "distance_to_the_next_valence_band_eV": 0.0}, "ground_state": {"method": "r²SCAN", "program": "dft", "energy_above_hull_meV_per_atom": 82, "magnetic_order": "none"}, "run_times": {"this_property": ["r²SCAN single point with band energies, 2 runs (10 atoms, 4×4×4 k-mesh): 21 s (bands at 74 k-points) and 24 s (bands at 94 k-points) on 4 vCPUs (Intel Xeon).", "r²SCAN single point with band energies, 3 runs (10 atoms, 4×4×4 k-mesh): from 11 s to 19 s (both of those: bands at 320 k-points) on 16 vCPUs (Intel Xeon), summing to 44 s.", "BoltzTraP2, band interpolation and Boltzmann transport (10 atoms, 9 bands, 432 irreducible k-points): 9 s on 4 vCPUs (Intel Xeon).", "Together these used 15 vCPU-minutes."]}}